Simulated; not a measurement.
{"formula": "SrAu6In2Al2", "space_group": "C2/m", "property": "relaxed structure and formation energy", "method": {"name": "r²SCAN", "program": "our DFT code", "known_error": "On alloys and other crystals with few anions or none in our tests, it missed measured formation enthalpies by 0.05 eV per atom and volumes by 1.5% on average. Its competing phases and elements may have used any of our builds. Put on one zero, their energies agreed within 0.13 meV per atom in nine of ten, but about one magnetic run in fifty ended in another state."}, "notes": ["A learned potential took the relaxation's first steps, and DFT finished it. No distortion of lower symmetry was looked for, except any that an order of spins or orbitals brings, so the crystal may be unstable against one.", "The values with spin–orbit coupling rest on a further run, with no atom moved. All the others leave it out. In our tests on six compounds, our DFT code and VASP differed by 0.01 eV per atom on average in the coupling's effect on the formation energy.", "The hull is built from a list of measured and predicted phases of these elements, in the same method. Most of those were relaxed by a learned potential and then loosely by DFT, which in a few left the potential's cell as it was.", "In our tests the cohesive energies of 22 transition metals missed by 0.4 eV per atom on average, and a compound carries its elements' errors in proportion.", "The states at the Fermi level are averaged over about 0.1 eV.", "A label such as Au1 counts that element's sites, in the structure's order.", "The formation energy is relative to fcc Sr (ferromagnetic in r²SCAN, unlike the real metal; the moments lower that metal by about 8 meV per Sr atom), fcc Au, tetragonal In and fcc Al.", "Our list of phases has no other structure of this formula, so none was compared."], "caution": "Some of these results are doubtful; see the notes after them.", "structure": {"cell": {"a": 13.383, "b": 4.263, "c": 10.048, "beta": 128.4}, "sites": [["Sr", "2a", 0, 0, 0], ["Au", "4i", 0.3173, 0, 0.3562], ["Au", "4i", 0.336, 0, 0.6747], ["Au", "4i", 0.3945, 0, 0.1511], ["In", "4i", 0.057, 0, 0.3939], ["Al", "4i", 0.2288, 0, 0.8332]], "relaxed_in": "r²SCAN", "before_relaxation": {"source": "a calculated one from the Alexandria database", "space_group": "P-1", "cell": {"a": 4.587, "b": 6.124, "c": 8.692, "alpha": 87.09, "beta": 77.92, "gamma": 75.28}, "sites": [["Sr", "1a", 0, 0, 0], ["Au", "2i", 0.2859, 0.7331, 0.6341], ["Au", "2i", 0.3031, 0.4343, 0.9001], ["Au", "2i", 0.3439, 0.9567, 0.2927], ["In", "2i", 0.139, 0.2609, 0.5826], ["Al", "2i", 0.2428, 0.3718, 0.201]]}}, "values": {"formation_energy_eV_per_atom": -0.447, "energy_above_hull_meV_per_atom": 51, "cohesive_energy_eV_per_atom": 3.57, "band_gap_eV": 0.0, "states_at_fermi_level_per_eV_per_atom": 0.33, "unenhanced_sommerfeld_coefficient_mJ_per_K2_per_mol_of_atoms": 0.77, "density_g_per_cm3": 11.48, "volume_Å3_per_atom": 20.42, "magnetic_order": "none", "formation_energy_with_spin_orbit_eV_per_atom": -0.457, "band_gap_with_spin_orbit_eV": 0.0, "states_at_fermi_level_with_spin_orbit_per_eV_per_atom": 0.33, "dimensions_of_bonding": 3, "is_polar": false, "nearest_neighbours_Å": {"Au–Al": 2.51, "Au–In": 2.88, "Sr–Au": 3.34}, "neighbours": {"Sr": "10 Au (4 at 3.34, 4 at 3.39 and 2 at 3.46 Å), 2 In at 3.54 Å and 4 Al at 3.60 Å", "Au1": "2 Al at 2.66 Å, 4 Au (1 at 2.82, 2 at 2.84 and 1 at 3.05 Å), 2 In at 2.90 Å and 1 Sr at 3.46 Å", "Au2": "1 Al at 2.73 Å, 4 Au (2 at 2.84, 1 at 2.87 and 1 at 3.05 Å), 3 In (2 at 2.88 and 1 at 2.97 Å) and 2 Sr at 3.34 Å", "Au3": "3 Al (1 at 2.51 and 2 at 2.76 Å), 2 Au at 2.82 and 2.87 Å, 2 In at 2.94 Å and 2 Sr at 3.39 Å", "In": "7 Au at 2.88 to 2.97 Å, 1 Al at 3.00 Å, 1 In at 3.30 Å and 1 Sr at 3.54 Å [1 more Al at 3.49 Å]", "Al": "6 Au at 2.51 to 2.76 Å, 1 In at 3.00 Å and 2 Sr at 3.60 Å [1 more In at 3.49 Å]"}, "shortest_distances_of_other_pairs_Å": {"Al–Al": 3.71}, "lowest_mixture_of_other_formulas": [{"formula": "Sr2Au6Al3", "space_group": "R-3c", "share_of_atoms": 0.458, "formation_energy_eV_per_atom": -0.702, "structure_is_by_analogy": true}, {"formula": "AuIn", "space_group": "Cmcm", "share_of_atoms": 0.364, "formation_energy_eV_per_atom": -0.28, "structure_is_from": "our own calculations"}, {"formula": "Au7Al4", "space_group": "P2_1/m", "share_of_atoms": 0.125, "formation_energy_eV_per_atom": -0.349, "structure_is_from": "our own calculations"}, {"formula": "Sr2Au9Al3", "space_group": "C2/c", "share_of_atoms": 0.053, "formation_energy_eV_per_atom": -0.571, "structure_is_from": "Alexandria"}], "energy_above_that_mixture_meV_per_atom": 51}, "notes_on_the_results": {"notes": ["The crystal's relaxation moved far from the starting structure.", "The crystal's relaxation began in space group P-1 with 11 atoms in the primitive cell, and ended within 0.03 Å of the higher symmetry of space group C2/m.", "No lower state came from starting with parallel spins."]}, "run_times": {"relaxation_and_ground_state": ["The learned potential PET-MAD, first guess at the structure, which DFT may not use (11 atoms): 18 s on 4 vCPUs (Intel Xeon).", "Our DFT code, r²SCAN single point (11 atoms, 48 k-points, spin-polarised): 24 s on 4 vCPUs (Intel Xeon).", "Our DFT code, r²SCAN single point, 3 runs (11 atoms, 160 k-points, light settings): from 11 s to 14 s (both of those: spin-polarised) on 16 vCPUs (Intel Xeon), summing to 38 s.", "Our DFT code, r²SCAN relaxation, 3 runs (11 atoms): from 29 s (192 k-points, 7 steps) to 66 s (432 k-points, 5 steps) on 16 vCPUs (Intel Xeon), summing to 2.6 min.", "Our DFT code, r²SCAN single point with band energies (11 atoms, 216 k-points, bands at 516 k-points): 30 s on 16 vCPUs (Intel Xeon).", "Our DFT code, r²SCAN single point with density of states (11 atoms, 84 k-points, 672-point k-mesh for the density of states): 20 s on 16 vCPUs (Intel Xeon).", "Our DFT code, r²SCAN+SOC single point with density of states (11 atoms, 84 k-points, 672-point k-mesh for the density of states): 78 s on 16 vCPUs (Intel Xeon).", "Together these used 88 vCPU-minutes."]}}